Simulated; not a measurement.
{"material": "amorphous Al₅₈Bi₄₂ oxide", "family": "optical oxide films and glasses", "design": {"base": "Al", "second": "Bi", "second_percent": 42, "third": null, "third_percent": 0, "fourth": null, "fourth_percent": 0}, "nominal_atomic_percent": {"Al": 23.2, "Bi": 16.8, "O": 60.0}, "method": "One cell of this glass, which learned potentials quenched from the melt and DFT then relaxed. One cell's values scatter about the glass's. Springs kept the hot anions from pairing. So fast a quench leaves more disorder than a real glass has, and the composition may really crystallise or unmix. VASP then calculated the cells in r²SCAN+rVV10 at one k-point, without spin. A cell counts as relaxed if no force is over 0.15 eV/Å. A learned potential proposes how the ions follow a strain or a field, and directions in which it slides are pinned. That can leave one cell's modulus a fifth too high. The moduli are Voigt's averages, an upper bound. Neighbours are counted within 1.32 times the cation's usual distance to its three nearest anions, and their means are over the cations. The mean bond length averages each kind of bond's median. The formation energy is from the elements' crystals and molecules, whose runs had their own cutoff and k-meshes, with no correction. The electrons' responses are plain r²SCAN's. ε∞ and the Born charges are from our DFT code, by perturbation theory on a 3×3×3 mesh, and the ions' part of κ from its r²SCAN+rVV10 forces at one k-point. For the charges and the ions' part, our DFT code first relaxed each cell's atoms and volume again, in r²SCAN+rVV10. ε∞, the other values and any relaxed structure shown are of the cells as VASP had relaxed them. The spectrum is VASP's, of independent electrons on a 2×2×2 mesh, with the empty bands raised by HSE06's shift. Tauc's line is fitted where α is 30,000 to 200,000 per cm, and no gap is given where it ends well below the cells' lowest transitions. The index is at 633 nm, from our DFT code's ε∞, with that spectrum's dispersion.", "check_against_measurements": {"summary": "Against measurements on dense films and bulk glasses of oxides and oxynitrides, this method's mean error, and its root-mean-square error in a change, were: density 1% low and 5% (45 cases); Young's modulus 18% low and 21% (29 cases); index 1% high and 3% (34 cases); dielectric constant κ 3% low and 37% (76 cases); Tauc gap 13% low and 23% (31 cases, and 1 with no value). Over amorphous materials of all sorts, they were 1% high and 2% for 50 bond lengths, and 1% high and 13% for 53 coordination numbers. No formation energy or thermal conductivity was compared. Those cases had ε∞, the Born charges and the forces from VASP, so the index and κ with our DFT code's haven't been compared with measurements.", "properties": {"density": {"bar": "met", "least_change_taken_as_resolved": "12%"}, "Young's modulus": {"bar": "missed, with an error in a change of 21% (23% among films), against a bar of 11% and 64% for predicting no change", "least_change_taken_as_resolved": "26%"}, "refractive index": {"bar": "missed, with an error in a change of 4.1% among films, against a bar of 3.5% and 19% for predicting no change", "least_change_taken_as_resolved": "7%"}, "dielectric constant κ": {"bar": "missed, with an error in a change of 37% (45% among films), against a bar of 15% and 90% for predicting no change", "least_change_taken_as_resolved": "57%"}, "Tauc gap": {"bar": "missed, with an error in a change of 23%, against a bar of 9% and 39% for predicting no change", "least_change_taken_as_resolved": "26%"}, "mean bond length": {"bar": "missed, with an error in a change of 2.7% among films, against a bar of 2% and 22% for predicting no change", "least_change_taken_as_resolved": "4%"}, "mean coordination number": {"bar": "missed, with an error in a change of 13% (15% among films), against a bar of 10% and 69% for predicting no change", "least_change_taken_as_resolved": "17%"}}}, "atoms_in_the_cell": {"Al": 24, "Bi": 16, "O": 60}, "density_g_per_cm3": 6.001, "youngs_modulus_gpa": 83.292, "mean_coordination": 4.625, "mean_bond_length_angstrom": 2.009, "formation_energy_ev_per_atom": -2.446, "static_dielectric_constant": 15.488, "refractive_index": 2.046, "tauc_gap_ev": 3.941, "bulk_modulus_gpa": 73.72, "shear_modulus_gpa": 31.75, "electronic_dielectric_constant": 3.989, "hse06_gap_between_levels_at_gamma_ev": 4.108, "failures": [], "structure_from_the_learned_potential": {"cubic_cell_side_angstrom": 11.131, "positions_angstrom": {"Al": [[8.167, 5.342, 6.57], [5.172, 5.822, 1.771], [3.695, 1.921, 9.922], [1.141, 11.071, 10.232], [8.336, 10.852, 4.762], [3.043, 3.727, 3.767], [8.24, 3.623, 9.297], [11.109, 3.359, 2.931], [3.19, 10.504, 1.738], [5.688, 0.402, 0.404], [8.096, 4.528, 4.057], [5.594, 0.03, 3.36], [3.206, 0.842, 4.611], [5.976, 3.394, 0.206], [10.847, 10.108, 6.016], [5.536, 3.552, 8.112], [1.911, 9.118, 7.613], [5.807, 2.756, 5.079], [7.987, 8.933, 7.134], [1.687, 0.891, 7.314], [7.581, 1.235, 7.355], [5.281, 8.725, 0.364], [2.467, 3.869, 7.965], [0.906, 6.143, 3.444]], "Bi": [[2.71, 4.485, 0.67], [0.092, 2.903, 10.423], [10.257, 7.186, 8.47], [6.665, 6.921, 9.194], [5.105, 9.891, 8.084], [8.282, 1.919, 2.212], [9.175, 10.531, 10.413], [0.043, 10.958, 2.487], [3.125, 6.598, 8.823], [10.282, 2.476, 6.086], [9.076, 5.636, 1.134], [0.747, 7.91, 0.624], [6.706, 8.144, 3.076], [3.052, 8.624, 4.539], [4.85, 5.888, 5.741], [9.533, 7.636, 4.564]], "O": [[5.147, 9.509, 3.74], [6.46, 4.673, 1.241], [4.652, 0.425, 1.871], [3.922, 4.538, 2.477], [2.043, 4.721, 9.482], [9.149, 4.385, 5.489], [10.018, 10.362, 4.466], [6.768, 4.967, 5.516], [3.517, 8.472, 7.338], [4.037, 5.992, 0.316], [6.478, 3.52, 9.621], [6.484, 10.012, 0.535], [9.069, 3.794, 10.843], [9.367, 0.077, 1.314], [1.405, 2.629, 7.438], [6.699, 1.831, 0.673], [6.306, 8.13, 7.439], [7.067, 3.059, 3.845], [4.232, 3.065, 0.042], [7.355, 0.209, 3.351], [8.602, 2.189, 8.397], [2.682, 10.543, 3.511], [1.35, 4.413, 3.536], [1.219, 9.193, 5.986], [7.631, 9.434, 5.433], [11.077, 9.578, 10.402], [8.192, 6.233, 3.436], [2.491, 2.115, 3.741], [4.329, 3.853, 5.073], [6.246, 2.45, 6.866], [6.116, 7.354, 1.111], [2.188, 7.292, 3.191], [8.387, 5.061, 8.283], [3.759, 9.04, 1.072], [1.729, 10.808, 0.803], [4.783, 0.574, 10.047], [9.839, 9.196, 7.115], [2.015, 1.589, 10.102], [2.97, 0.419, 6.255], [5.175, 8.483, 9.748], [8.536, 7.048, 6.424], [5.325, 6.607, 3.438], [0.124, 0.54, 6.598], [9.432, 4.117, 2.731], [0.007, 6.103, 1.889], [0.019, 6.45, 4.891], [1.795, 10.648, 8.542], [2.837, 5.342, 7.054], [7.279, 10.687, 7.847], [10.844, 8.874, 2.155], [1.313, 7.807, 8.648], [0.263, 2.638, 1.362], [8.467, 1.121, 5.833], [5.009, 1.195, 4.545], [10.706, 0.888, 10.059], [5.46, 5.289, 7.808], [8.385, 8.245, 8.948], [3.933, 2.908, 8.436], [10.538, 2.095, 4.007], [10.316, 6.849, 10.62]]}}, "structure_relaxed_by_dft": {"cubic_cell_side_angstrom": 11.106, "positions_angstrom": {"Al": [[8.161, 5.343, 6.563], [5.167, 5.81, 1.772], [3.68, 1.912, 9.893], [1.119, 11.037, 10.203], [8.31, 10.828, 4.748], [3.043, 3.723, 3.769], [8.213, 3.616, 9.292], [11.087, 3.365, 2.908], [3.183, 10.486, 1.731], [5.683, 0.395, 0.383], [8.073, 4.532, 4.056], [5.589, 0.045, 3.349], [3.2, 0.841, 4.608], [5.956, 3.382, 0.216], [10.827, 10.091, 6.008], [5.518, 3.558, 8.096], [1.897, 9.08, 7.59], [5.794, 2.763, 5.071], [7.969, 8.901, 7.123], [1.693, 0.89, 7.318], [7.56, 1.234, 7.341], [5.274, 8.689, 0.363], [2.455, 3.865, 7.938], [0.917, 6.132, 3.435]], "Bi": [[2.686, 4.475, 0.677], [0.083, 2.907, 10.35], [10.233, 7.172, 8.461], [6.659, 6.885, 9.2], [5.086, 9.859, 8.061], [8.287, 1.934, 2.193], [9.125, 10.499, 10.367], [0.05, 10.932, 2.49], [3.132, 6.581, 8.828], [10.259, 2.466, 6.059], [9.04, 5.632, 1.135], [0.747, 7.879, 0.626], [6.71, 8.133, 3.08], [3.064, 8.607, 4.522], [4.832, 5.9, 5.744], [9.548, 7.639, 4.556]], "O": [[5.132, 9.507, 3.752], [6.458, 4.656, 1.252], [4.653, 0.424, 1.854], [3.924, 4.534, 2.482], [2.027, 4.689, 9.469], [9.14, 4.386, 5.481], [9.996, 10.349, 4.463], [6.757, 4.97, 5.523], [3.505, 8.433, 7.314], [4.054, 5.974, 0.292], [6.455, 3.52, 9.605], [6.482, 9.979, 0.5], [9.041, 3.781, 10.837], [9.356, 0.099, 1.304], [1.39, 2.628, 7.411], [6.692, 1.819, 0.647], [6.294, 8.099, 7.423], [7.052, 3.064, 3.843], [4.216, 3.038, 0.051], [7.346, 0.204, 3.332], [8.584, 2.19, 8.381], [2.676, 10.532, 3.497], [1.355, 4.403, 3.528], [1.217, 9.17, 5.959], [7.613, 9.396, 5.412], [11.039, 9.542, 10.369], [8.173, 6.24, 3.44], [2.484, 2.113, 3.744], [4.318, 3.851, 5.077], [6.228, 2.452, 6.856], [6.126, 7.329, 1.103], [2.189, 7.283, 3.143], [8.358, 5.058, 8.281], [3.765, 9.014, 1.095], [1.73, 10.783, 0.788], [4.763, 0.557, 10.009], [9.817, 9.182, 7.099], [1.995, 1.589, 10.055], [2.976, 0.417, 6.255], [5.131, 8.436, 9.73], [8.534, 7.046, 6.432], [5.297, 6.607, 3.436], [0.128, 0.535, 6.61], [9.402, 4.109, 2.737], [0.011, 6.069, 1.889], [0.06, 6.43, 4.902], [1.801, 10.607, 8.528], [2.83, 5.336, 7.033], [7.27, 10.66, 7.831], [10.788, 8.833, 2.174], [1.305, 7.787, 8.641], [0.284, 2.667, 1.332], [8.436, 1.119, 5.818], [4.999, 1.205, 4.533], [10.672, 0.879, 10.002], [5.43, 5.303, 7.828], [8.366, 8.25, 8.948], [3.92, 2.907, 8.416], [10.504, 2.073, 3.956], [10.276, 6.811, 10.608]]}}, "run_times": ["melt and quench on the learned potential PET-MAD-S 1.6, 5 runs (100 atoms): 4,340 to 6,376 s each on 4 vCPUs (AMD EPYC, Intel Xeon).", "r²SCAN response to a field in our DFT code, 8 runs (100 atoms): 24 to 38 s each on one H100.", "r²SCAN+rVV10 relaxation in our DFT code, 4 runs (100 atoms): 52 to 70 s each on 8 vCPUs (AMD EPYC, Intel Xeon).", "r²SCAN+rVV10 force constants in our DFT code, along moves proposed by the learned potential PET-MAD-S 1.6, 4 runs (100 atoms): 158 to 285 s each on 8 vCPUs (AMD EPYC, Intel Xeon)."]}